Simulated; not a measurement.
{"formula": "Ta4NbV", "space_group": "C2/m", "property": "Bader charges", "method": {"name": "r²SCAN, with Bader's analysis of the density", "program": "our DFT code", "known_error": "In our tests on over 100 crystals, our DFT code's and VASP's mean charges of an element differed by 0.01 e in the median, and by about 0.3 e at most, in perchlorates, where our DFT code's match a calculation with all the electrons."}, "notes": ["A Bader charge is not an oxidation state: in a salt it's usually smaller, and in an alloy it also counts how the atoms share the space.", "Our own script averages the atoms' charges, and gives any maximum of the density on a bond between two like atoms of a non-metal or metalloid to those atoms.", "Electrons between the atoms, as in an electride, count as an atom's unless the density has a maximum there.", "The values leave out spin–orbit coupling.", "The remaining notes are on the crystal's structure and ground state.", "r²SCAN can give a metal moments that are too large, or that the real one lacks, and can choose the wrong order."], "caution": "The crystal's structure or ground state is in some doubt; see the notes after the results.", "structure": {"cell": {"a": 10.357, "b": 3.271, "c": 6.505, "beta": 108.36}, "sites": [["Ta", "4i", 0.3378, 0, 0.172], ["Ta", "4i", 0.3363, 0, 0.6654], ["Nb", "2a", 0, 0, 0], ["V", "2c", 0, 0, 0.5]], "relaxed_in": "r²SCAN", "starting_structure": "a calculated one from the Alexandria database"}, "values": {"mean_charges_e": {"Ta": -0.09, "Nb": 0.04, "V": 0.31}, "mean_basin_volumes_Å3": {"Ta": 18.6, "Nb": 16.8, "V": 13.2}}, "ground_state": {"method": "r²SCAN", "program": "our DFT code", "energy_above_hull_meV_per_atom": 49, "magnetic_order": "antiferromagnetic"}, "notes_on_the_results": {"notes": ["The remaining notes are on the crystal's structure and ground state.", "A non-collinear magnetic order, of which none was calculated, is likely to be lower."]}, "run_times": {"this_property": ["Our DFT code, r²SCAN single point with Bader charges (24 atoms, 256 k-points, spin-polarised): 3.2 min on 16 vCPUs (AMD EPYC)."]}}